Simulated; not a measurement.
{"formula": "Co2Ir", "space_group": "Cm", "property": "magnetic ground state among collinear orders", "method": {"name": "r²SCAN", "program": "dft", "known_error": "On metals of V to Ni other than oxides and halides in our tests, it told rightly whether a magnet has a net moment or is an antiferromagnet in 82 of 96, made strong magnets' net moments 14% too large on average, and gave moments to 13 of 22 that have no magnetic order. Its competing phases and elements may have used one too. Put on one zero, their energies agreed within 0.13 meV per atom in nine of ten, but about one magnetic run in fifty ended in another state."}, "notes": ["The moments are spins alone, and a site's is that within a sphere whose radius is about 0.4 of its atom's shortest bond.", "A label such as Co1 counts that element's sites, in the structure's order.", "The values with spin–orbit coupling rest on a further run, with no atom moved and the spins started along c. All the others leave it out.", "Moments that are too large can reverse the polarisation's sign, as they do in iron.", "r²SCAN puts the magnetic metals Cr, Fe and Co too low in energy beside many of their compounds, so one that has been made can seem unstable, most of all where that element is among its competing phases.", "In our tests r²SCAN made most magnetic metals' net moments too large, a few by over half. A weak moment can be several times too large, and even a large one may not be real."], "caution": "Some of these results are doubtful; see the notes after them.", "structure": {"cell": {"a": 9.406, "b": 2.638, "c": 6.082, "beta": 104.44}, "sites": [["Co", "2a", 0, 0, 0], ["Co", "2a", 0.055, 0, 0.611], ["Co", "2a", 0.3373, 0, 0.6694], ["Co", "2a", 0.6662, 0, 0.348], ["Ir", "2a", 0.3894, 0, 0.2829], ["Ir", "2a", 0.7178, 0, 0.9383]], "relaxed_in": "r²SCAN", "starting_structure": "a calculated one from the Alexandria database"}, "values": {"magnetic_order": "ferromagnetic", "kind_of_order_is_decided_in_this_method": true, "net_moment_μB_per_formula_unit": 4.33, "magnetisation_T": 1.38, "site_moments_μB": {"Co1": 2.05, "Co2": 1.96, "Co3": 2.07, "Co4": 2.08, "Ir1": 0.53, "Ir2": 0.53}, "spin_polarisation_at_fermi_level_percent": -46, "with_spin_orbit": {"sizes_of_spin_moments_μB": {"Co": {"from": 1.94, "to": 2.07}, "Ir": 0.5}, "net_spin_moment_μB_per_formula_unit": 4.28}, "without_it_on_the_same_k_points": {"sizes_of_spin_moments_μB": {"Co": {"from": 1.95, "to": 2.08}, "Ir": 0.53}, "net_spin_moment_μB_per_formula_unit": 4.34}, "list_of_orders": [{"order": "parallel spins", "energy_meV_per_magnetic_atom": 0}, {"order": "spins opposed in none of the Co2–Co4 pairs at 2.50 Å, none of the Co2–Co3 pairs at 2.53 Å, none of the Co1–Co2 pairs at 2.54 Å, none of the Co3–Co4 pairs at 2.57 Å and all of the Co1–Co4 pairs at 2.65 Å", "energy_meV_per_magnetic_atom": 79}, {"order": "spins opposed in none of the Co2–Co4 pairs at 2.50 Å, none of the Co2–Co3 pairs at 2.53 Å, all of the Co1–Co2 pairs at 2.54 Å, none of the Co3–Co4 pairs at 2.57 Å and none of the Co1–Co4 pairs at 2.65 Å", "energy_meV_per_magnetic_atom": 106}, {"order": "spins opposed in all of the Co2–Co4 pairs at 2.50 Å, none of the Co2–Co3 pairs at 2.53 Å, none of the Co1–Co2 pairs at 2.54 Å, none of the Co3–Co4 pairs at 2.57 Å and none of the Co1–Co4 pairs at 2.65 Å", "energy_meV_per_magnetic_atom": 125}]}, "ground_state": {"method": "r²SCAN", "program": "dft", "energy_above_hull_meV_per_atom": 22}, "notes_on_the_results": {"notes": ["By their coarse meshes of k-points, the list's energies can be several meV off.", "The polarisation is averaged over about 0.1 eV, and is negative since it favours the minority spin.", "This is the lowest state found from 37 collinear starts. The list's distances and energies, per Co, are from rougher runs with fewer k-points, on the structure relaxed from parallel spins. With the two compared states relaxed and with the full k-points, the best other state lies 70 meV per Co higher. The list leaves out further states, from +108 up."]}}